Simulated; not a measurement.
{"formula": "Na4MnPu3Se8", "space_group": "R-3m", "property": "magnetic ground state among collinear orders", "method": {"name": "r²SCAN+rVV10", "program": "dft", "known_error": "On compounds of Ce, Yb and the actinides in our tests, it told rightly whether a magnet has a net moment or is an antiferromagnet in 29 of 41, and gave moments to 30 of 43 that have no magnetic order."}, "notes": ["The moments are spins alone, and a site's is that within a sphere whose radius is about 0.4 of its atom's shortest bond.", "A label such as Se1 counts that element's sites, in the structure's order.", "The values with spin–orbit coupling rest on a further run, with no atom moved and the spins started along c. All the others leave it out. A small change in an actinide's spin doesn't show that the coupling matters little.", "The polarisation is averaged over about 0.1 eV.", "A partly filled 5f shell has several states in r²SCAN, and a calculation can end in one that is up to 0.1 eV per atom above the lowest, with another gap and another ranking of the magnetic orders.", "The moments on plutonium are the spins alone, without the orbital moment, which opposes the spin and is usually as large or larger. The real moments on plutonium, and their order, may be quite different, or they may vanish. With five 5f electrons plutonium's real moment is about 1 μB at most, and with six it is zero, so a larger spin here doesn't mean a larger real moment.", "Without a U, r²SCAN+rVV10 can turn an insulating sulfide or selenide with moments into a metal, as r²SCAN did GaV₄S₈ in our tests, though most such metals had no gap in HSE06 either.", "r²SCAN+rVV10 can give a metal moments that are too large, or that the real one lacks, and can choose the wrong order."], "caution": "Some of these results are doubtful; see the notes after them.", "values": {"magnetic_order": "ferromagnetic", "kind_of_order_is_decided_in_this_method": false, "net_moment_μB_per_formula_unit": 19.0, "magnetisation_T": 0.55, "site_moments_μB": {"Mn": 4.48, "Pu": 4.62, "Se1": -0.09, "Se2": -0.05}, "spin_polarisation_at_fermi_level_percent": 100, "whole_band_gap_of_the_insulating_spin_eV": 2.88, "with_spin_orbit": {"sizes_of_spin_moments_μB": {"Mn": 4.47, "Pu": 4.43}, "net_spin_moment_μB_per_formula_unit": 18.56}, "without_it_on_the_same_k_points": {"sizes_of_spin_moments_μB": {"Mn": 4.48, "Pu": 4.62}, "net_spin_moment_μB_per_formula_unit": 19.0}, "list_of_orders": [{"order": "parallel spins", "energy_meV_per_magnetic_atom": 0}, {"order": "spins opposed in none of the Mn–Pu pairs at 4.13 Å and all at 7.22 Å", "energy_meV_per_magnetic_atom": 0.4}, {"order": "spins opposed in 1/3 of the Mn–Pu pairs at 4.13 Å and 5/6 at 7.22 Å", "energy_meV_per_magnetic_atom": 37}, {"order": "spins opposed in 1/3 of the Mn–Pu pairs at 4.13 Å and 2/3 at 7.22 Å", "energy_meV_per_magnetic_atom": 37}, {"order": "spins opposed in all of the Mn–Pu pairs at 4.13 Å and none at 7.22 Å", "energy_meV_per_magnetic_atom": 40}, {"order": "Mn opposed to Pu (spins opposed in all of the Mn–Pu pairs at 4.13 Å and all at 7.22 Å)", "energy_meV_per_magnetic_atom": 41}]}, "structure": {"cell": {"a": 8.254, "c": 20.451}, "sites": [["Na", "3a", 0, 0, 0], ["Na", "9e", 0.5, 0, 0], ["Mn", "3b", 0, 0, 0.5], ["Pu", "9d", 0.5, 0, 0.5], ["Se", "6c", 0, 0, 0.2467], ["Se", "18h", 0.1615, 0.8385, 0.5758]], "relaxed_in": "r²SCAN+rVV10", "starting_structure": "a calculated one from the Alexandria database"}, "ground_state": {"method": "r²SCAN+rVV10", "program": "dft", "energy_above_hull_meV_per_atom": 5}, "notes_on_the_results": {"notes": ["By their coarse meshes of k-points, the list's energies can be several meV off.", "The magnetic order is undecided, since the lowest states are too close to rank with confidence. One of them has opposed spins and no net moment, and the values are for another.", "This is the lowest state found from 13 collinear starts. The list's distances and energies, per Mn or Pu atom, are from rougher runs with fewer k-points, on the structure relaxed from parallel spins. With the full k-points, and relaxed only where that promised a gain, the best other state lies 0.4 meV per Mn or Pu atom higher. The list leaves out further states, from +42 up.", "The ground state's Fermi level lies less than 0.1 eV below a gap of about 0.4 eV, with 1 hole between them for every 16 atoms. It is a half-metal, with its gap in the minority spin. r²SCAN puts the filled 5f levels of plutonium too high and the empty ones too low, which can close a gap, and then makes its magnetic order and spin polarisation unreliable."]}}